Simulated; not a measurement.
{"formula": "KSr2AcTe4", "space_group": "P2/m", "property": "spin–orbit splittings at the band edges", "method": {"name": "r²SCAN with spin–orbit coupling", "program": "dft", "known_error": "In our tests on 11 semiconductors with no atom heavier than tellurium, r²SCAN's split-off energies were typically 5% under the measured ones (in Carrier and Wei, arXiv:cond-mat/0403409), while its gaps are usually too narrow, and its spin splittings have had only one test against measurement (Sakano et al., arXiv:1205.3005)."}, "notes": ["The bands, and so the gap, were made self-consistent with spin–orbit coupling, with no atom moved.", "The crystal has an inversion, which with time reversal keeps every level twofold, so no band's spins are split.", "The remaining notes are on the crystal's structure and ground state.", "The gap in r²SCAN+rVV10 is typically 20 to 30% too narrow, by our tests.", "With spin–orbit coupling a gap in r²SCAN+rVV10 is usually too narrow, so it needn't be nearer the real one than the gap without."], "values": {"r²SCAN_gap_without_the_coupling_eV": 1.51, "r²SCAN_gap_with_the_coupling_eV": 1.27, "valence_top_at": "Γ", "conduction_bottom_at": "Γ", "valence_spin_splitting_meV": 0, "valence_spin_splitting_coefficient_α_eV_Å": 0, "conduction_spin_splitting_meV": 0, "conduction_spin_splitting_coefficient_α_eV_Å": 0}, "structure": {"cell": {"a": 8.21, "b": 4.773, "c": 8.248, "beta": 108.78}, "sites": [["K", "1a", 0, 0, 0], ["Sr", "1e", 0.5, 0.5, 0], ["Sr", "1g", 0.5, 0, 0.5], ["Ac", "1f", 0, 0.5, 0.5], ["Te", "2m", 0.2512, 0, 0.7448], ["Te", "2n", 0.2584, 0.5, 0.2625]], "relaxed_in": "r²SCAN+rVV10", "starting_structure": "a calculated one from the Alexandria database"}, "ground_state": {"method": "r²SCAN+rVV10", "program": "dft", "energy_above_hull_meV_per_atom": 34, "magnetic_order": "none"}, "notes_on_the_results": {"notes": ["Without the coupling, the valence edge at Γ has three levels within 164 meV. With it, the second pair of levels there lies 106 meV lower than the first, and the third 811 meV lower. The closest fit to one threefold level has a split-off energy of 746 meV. That doesn't count as a value, since without the coupling another level lies 668 meV lower, and the coupling here may be strong enough to mingle the two.", "Without the coupling, the conduction edge isn't a threefold level that lies clear of the other bands, so it gets no split-off energy."]}, "run_times": {"this_property": ["r²SCAN single point, 2 runs (8 atoms): 21 s (32 k-points) and 40 s (120 k-points) on 4 vCPUs (Intel Xeon).", "r²SCAN single point with band energies (8 atoms, 32 k-points, bands at 94 k-points): 14 s on 16 vCPUs (Intel Xeon).", "r²SCAN single point with band energies (8 atoms, 32 k-points, bands at 14 k-points): 28 s on 4 vCPUs (Intel Xeon).", "r²SCAN+SOC single point with band energies (8 atoms, 32 k-points, with a search for the band edges over many further k-points): 4.8 min on 16 vCPUs (Intel Xeon).", "Together these used 87 vCPU-minutes."]}}